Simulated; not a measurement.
{"formula": "La2Ir3Sn5", "space_group": "Cmc2_1", "property": "relaxed structure and formation energy", "method": {"name": "r²SCAN", "program": "our DFT code", "known_error": "On alloys and other crystals with few anions or none in our tests, it missed measured formation enthalpies by 0.05 eV per atom and volumes by 1.5% on average. Its competing phases and elements may have used any of our builds. Put on one zero, their energies agreed within 0.13 meV per atom in nine of ten, but about one magnetic run in fifty ended in another state."}, "notes": ["A learned potential took the relaxation's first steps, and DFT finished it. No distortion of lower symmetry was looked for, except any that an order of spins or orbitals brings, so the crystal may be unstable against one.", "The values with spin–orbit coupling rest on a further run, with no atom moved. All the others leave it out. In our tests on six compounds, our DFT code and VASP differed by 0.01 eV per atom on average in the coupling's effect on the formation energy.", "The hull is built from a list of measured and predicted phases of these elements, in the same method. Most of those were relaxed by a learned potential and then loosely by DFT, which in a few left the potential's cell as it was.", "In our tests the cohesive energies of 22 transition metals missed by 0.4 eV per atom on average, and a compound carries its elements' errors in proportion.", "The states at the Fermi level are averaged over about 0.1 eV.", "A label such as La1 counts that element's sites, in the structure's order.", "The formation energy is relative to double hcp La, fcc Ir and grey Sn.", "r²SCAN puts grey tin, the reference for Sn, about 0.1 eV per atom too far below white tin, the metal (against the real difference in Mehl et al., arXiv:2010.07168). So a metal's formation energy can be about 0.1 eV too high for each Sn atom, as our fit to measured intermetallics also finds, with a wide scatter. That changes its energy above the hull only where elemental Sn is a competing phase."], "caution": "Some of these results are doubtful; see the notes after them.", "structure": {"cell": {"a": 4.527, "b": 26.799, "c": 7.356}, "sites": [["La", "4a", 0, 0.0244, 0], ["La", "4a", 0, 0.3272, 0.0278], ["Ir", "4a", 0, 0.1068, 0.7462], ["Ir", "4a", 0, 0.2766, 0.5353], ["Ir", "4a", 0, 0.4484, 0.7828], ["Sn", "4a", 0, 0.0968, 0.3745], ["Sn", "4a", 0, 0.2059, 0.8264], ["Sn", "4a", 0, 0.2104, 0.2441], ["Sn", "4a", 0, 0.3779, 0.4962], ["Sn", "4a", 0, 0.4508, 0.1627]], "relaxed_in": "r²SCAN", "before_relaxation": {"source": "a calculated one from the Alexandria database", "space_group": "Cmc2_1", "cell": {"a": 4.556, "b": 26.875, "c": 7.384}, "sites": [["La", "4a", 0, 0.0241, 0], ["La", "4a", 0, 0.3274, 0.0356], ["Ir", "4a", 0, 0.1064, 0.7489], ["Ir", "4a", 0, 0.2764, 0.542], ["Ir", "4a", 0, 0.4493, 0.7842], ["Sn", "4a", 0, 0.097, 0.3746], ["Sn", "4a", 0, 0.2061, 0.8316], ["Sn", "4a", 0, 0.2098, 0.2508], ["Sn", "4a", 0, 0.3779, 0.5015], ["Sn", "4a", 0, 0.451, 0.1646]]}}, "values": {"formation_energy_eV_per_atom": -0.696, "energy_above_hull_meV_per_atom": 0, "cohesive_energy_eV_per_atom": 5.25, "band_gap_eV": 0.0, "states_at_fermi_level_per_eV_per_atom": 0.53, "unenhanced_sommerfeld_coefficient_mJ_per_K2_per_mol_of_atoms": 1.25, "density_g_per_cm3": 10.78, "volume_Å3_per_atom": 22.31, "magnetic_order": "none", "formation_energy_with_spin_orbit_eV_per_atom": -0.685, "band_gap_with_spin_orbit_eV": 0.0, "states_at_fermi_level_with_spin_orbit_per_eV_per_atom": 0.51, "dimensions_of_bonding": 3, "is_polar": true, "nearest_neighbours_Å": {"Ir–Sn": 2.65, "La–Ir": 2.89, "La–Sn": 3.23}, "neighbours": {"La1": "5 Ir (1 at 2.89, 2 at 3.16 and 2 at 3.44 Å), 8 Sn at 3.23 to 3.46 Å and 2 La at 3.90 Å", "La2": "10 Sn at 3.24 to 3.70 Å and 5 Ir (2 at 3.29, 2 at 3.59 and 1 at 3.71 Å) [1 more Sn at 4.14 Å]", "Ir1": "6 Sn at 2.72 to 2.95 Å and 3 La (1 at 2.89 and 2 at 3.29 Å)", "Ir2": "7 Sn at 2.73 to 2.86 Å and 2 La at 3.59 Å", "Ir3": "5 Sn at 2.65 to 2.84 Å and 4 La (2 at 3.16 and 2 at 3.44 Å)", "Sn1": "3 Ir (2 at 2.65 and 1 at 2.75 Å), 3 Sn (1 at 3.19 and 2 at 3.35 Å) and 4 La (2 at 3.25, 1 at 3.37 and 1 at 3.38 Å)", "Sn2": "4 Ir (1 at 2.72, 2 at 2.78 and 1 at 2.86 Å), 5 Sn (1 at 3.08, 2 at 3.24 and 2 at 3.43 Å) and 3 La (2 at 3.28 and 1 at 3.57 Å)", "Sn3": "3 Ir (2 at 2.76 and 1 at 2.78 Å), 4 Sn (1 at 3.08, 1 at 3.19 and 2 at 3.24 Å) and 3 La (2 at 3.24 and 1 at 3.51 Å)", "Sn4": "4 Ir (1 at 2.73, 1 at 2.83 and 2 at 2.95 Å), 7 Sn at 3.14 to 3.75 Å and 3 La (2 at 3.46 and 1 at 3.70 Å) [1 more La at 4.14 Å]", "Sn5": "4 Ir (1 at 2.80, 2 at 2.81 and 1 at 2.84 Å), 3 Sn (1 at 3.14 and 2 at 3.35 Å) and 5 La (2 at 3.23, 2 at 3.42 and 1 at 3.46 Å)"}, "lowest_mixture_of_other_formulas": [{"formula": "LaIrSn2", "space_group": "Cmcm", "share_of_atoms": 0.4, "formation_energy_eV_per_atom": -0.779, "structure_is_by_analogy": true}, {"formula": "LaIr2Sn4", "space_group": "Pnma", "share_of_atoms": 0.35, "formation_energy_eV_per_atom": -0.604, "structure_is_by_analogy": true}, {"formula": "LaIr2Sn2", "space_group": "P4/nmm", "share_of_atoms": 0.25, "formation_energy_eV_per_atom": -0.68, "structure_is_by_analogy": true}], "energy_above_that_mixture_meV_per_atom": -3}, "notes_on_the_results": {"notes": ["Learned potentials relaxed some other structures of this formula and put them higher, and DFT didn't calculate them, so one may still be lower. The nearest is in space group Ibam, and is estimated to lie about 20 meV per atom higher.", "The relaxed crystal is itself among the listed phases, one from Alexandria.", "No lower state came from starting with parallel or opposed spins."]}, "run_times": {"relaxation_and_ground_state": ["The learned potential PET-MAD, first guess at the structure, which DFT may not use (20 atoms): 20 s on 4 vCPUs (AMD EPYC).", "Our DFT code, r²SCAN single point, 3 runs (20 atoms): from 27 s (80 k-points, light settings) to 58 s (20 k-points, spin-polarised) on 4 vCPUs, summing to 1.9 min.", "Our DFT code, r²SCAN single point, 9 runs: from 33 s (20 atoms, 80 k-points, spin-polarised, light settings) to 1.7 min (40 atoms, 50 k-points, spin-polarised, light settings) on 16 vCPUs (Intel Xeon), summing to 9.5 min.", "Our DFT code, r²SCAN relaxation (20 atoms, 135 k-points, 7 steps): 62 s on 16 vCPUs (Intel Xeon).", "Our DFT code, r²SCAN single point with band energies (20 atoms, 120 k-points, bands at 118 k-points): 2.0 min on 16 vCPUs (Intel Xeon).", "Our DFT code, r²SCAN single point with density of states (20 atoms, 80 k-points, 640-point k-mesh for the density of states): 57 s on 16 vCPUs (Intel Xeon).", "Our DFT code, r²SCAN+SOC single point with density of states (20 atoms, 80 k-points, 640-point k-mesh for the density of states): 6.0 min on 16 vCPUs (Intel Xeon).", "Together these used 5.3 vCPU-hours."]}}